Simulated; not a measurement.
{"formula": "LaPdAs", "space_group": "P6_3/mmc", "property": "orbital make-up of the electronic states", "method": {"name": "r²SCAN, with Löwdin's projections of the states", "program": "our DFT code", "known_error": "In our tests on 61 crystals, our DFT code and VASP agreed within 0.05 eV on a centre and 1 point on a share nine times in ten, but another choice of orbitals often changes a share by 10 to 60% of itself, and typically moves a centre by 0.1 eV, or by 0.3 for an early metal's d and 0.7 for a metal's p."}, "notes": ["Our DFT code projects the states on free atoms' orbitals, made orthogonal by Löwdin's method, and our own script averages over energy, so counts and shares are approximate.", "A shell's centre is the mean energy of the middle 80% of its filled states, over all its element's atoms, and its marks are the means around their 10% and 90% points. Its count includes its share of the bonds, so a formally empty shell has one too.", "Energies are from the Fermi level, and states are counted down to −12 eV, or −17 for La 5d, As 4s and As 4p. A shell may have gaps between its marks, so its centre is a mean and needn't be a level. Weight in a distant band can pull a mark far out, and the centre too.", "Densities of states are of both spins, and are converged to about 5%, except beside narrow peaks and in dips. Those at the Fermi level are averaged over about 0.1 eV, so beside a steep edge they take in its tail.", "The rest of the states lies in shells that aren't named, such as most elements' outer s, or in no orbital, as between the atoms. Most metals' empty p shells aren't projected on, so their neighbours' counts and shares take in part of that weight.", "The d shell of La is wide enough to take in part of the neighbours' states, so its weight in the filled states and at the Fermi level can be too high.", "The f shell of La is empty in the free atom, so its count is mixed in from other states, and its weight in the filled states and at the Fermi level depends much on the projection."], "structure": {"cell": {"a": 4.406, "c": 8.01}, "sites": [["La", "2a", 0, 0, 0], ["Pd", "2c", "1/3", "2/3", 0.25], ["As", "2d", "1/3", "2/3", 0.75]], "relaxed_in": "r²SCAN", "starting_structure": "a calculated one from the Materials Project"}, "values": {"filled_shells": {"La 5d": {"electrons_per_atom": 1.9, "centre_eV": -3.26, "lower_mark_eV": null, "upper_mark_eV": -1.3}, "La 4f": {"electrons_per_atom": 0.2, "centre_eV": -2.34, "lower_mark_eV": -5.1, "upper_mark_eV": -0.8}, "Pd 4d": {"electrons_per_atom": 9.3, "centre_eV": -3.68, "lower_mark_eV": -5.1, "upper_mark_eV": -2.1}, "As 4s": {"electrons_per_atom": 1.5, "centre_eV": -11.55, "lower_mark_eV": -11.8, "upper_mark_eV": -8.6}, "As 4p": {"electrons_per_atom": 3.8, "centre_eV": -3.42, "lower_mark_eV": -5.4, "upper_mark_eV": -1.4}}, "states_at_the_fermi_level_per_eV_per_atom": 0.12, "mean_states_per_eV_per_atom_in_ranges_from_the_fermi_level": {"−1.5 to 0 eV": 0.32, "−0.3 to 0 eV": 0.048, "0 to 0.3 eV": 0.76, "0 to 1.5 eV": 0.59}, "shares_at_the_fermi_level_percent": {"La 5d": 65, "As 4p": 11, "Pd 4d": 6, "La 4f": 5, "the rest": 12}, "states_at_the_fermi_level_per_eV_per_atom_of_its_element": {"La 5d": 0.23, "La 4f": 0.017, "Pd 4d": 0.022, "As 4s": 0.001, "As 4p": 0.04}}, "ground_state": {"method": "r²SCAN", "program": "our DFT code", "energy_above_hull_meV_per_atom": 0, "magnetic_order": "none"}, "notes_on_the_results": {"notes": ["Part of La 5d lies far down, among the s bands, which pull its lower mark down to −8.2 eV, so that isn't given as a value.", "Within 1.5 eV of the Fermi level the density of states, per eV and atom and averaged over about 0.1 eV, is highest (1.51) at the upper end of that range. Within 1.5 eV of the Fermi level it is lowest (0.044) at −0.15 eV."]}, "run_times": {"this_property": ["Our DFT code, r²SCAN single point with density of states (6 atoms, 405 k-points, 2,312-point k-mesh for the density of states): 45 s on 4 vCPUs (AMD EPYC)."]}}